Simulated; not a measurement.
{"subject": "Segregation of Ta to the coincidence interface of Cu(001) with TiN(001)", "series": ["Guests at the coincidence interface of Cu(001) with TiN(001), in which the guest changes", "Ta at the interfaces of Cu (fcc), in which the other material or the faces that meet changes"], "method": "Plane-wave PAW r²SCAN, at a cutoff of 510 eV, with no spin–orbit coupling, zero-point energy or entropy. The periodic cell has 177 sites and one guest for every 0.83 nm² of the interface, 9.1 Å from its images. Its size is fixed, and its second interface, whose atoms are held, is 15.0 Å away across the Cu. The learned potential PET-MAD proposed forms at the interface from 29 starts. r²SCAN relaxed 7 of those forms, mostly the likeliest to be lowest. The perfect crystal, in a cell of 108 sites, was searched likewise. The starts had the guest both on sites and in holes, and an atom that it replaces goes to the perfect crystal. A guest beside a vacancy wasn't tried, and a large one may lie lower there. Nor was it tried on the sites of the TiN or inside that, where it may lie lower. Relaxations ran to 0.015 eV/Å, looser than the program's default, on 5 k-points with a Gaussian smearing of 0.25 eV. Each energy is a single point on 30 k-points, at a smearing of 0.15 eV, with a search for lower electronic states, extrapolated to no smearing. In those the program solves a few k-points and interpolates to the rest, which isn't its default, and the search's trials take a coarser mesh. The other cells' meshes are about as dense. The other methods are such single points on r²SCAN's lowest structures, scaled to their own volume of Cu: PBEsol (480 eV, lengths × 0.9964) and RPBE (480 eV, lengths × 1.0269). Neighbours are an element's atoms up to 1.25 times as far as its nearest. A segregation energy is a form's energy less that of the guest's lowest form in the perfect crystal, so a negative one means that the interface binds it. Whether the guest would dissolve or precipitate isn't tested.", "known_errors": "In our tests on 6 cases at interfaces, twice the area moved the lowest segregation energy by 0.04 eV on average (8% of the mean size, and at most 0.11 eV), and the change in the work of separation by 0.07 eV on average (8% of the mean size, and at most 0.18 eV). Harder searches on other potentials found a form over 0.05 eV lower, in the bulk or at the interface, in none of 20 random cases, and on the faces in 4 of 20. None of those tests had a compound wire or SiO2. ", "lab_check": "Too few measurements could be compared to pass or fail our segregation energies at interfaces. Against the only one, a loosely measured enthalpy at Al's interface with Al₂O₃, r²SCAN bound the guest too weakly, by 57% of the measured size.", "clean_interface": {"method": "r²SCAN", "surface_cells_of_wire_and_partner": [13, 9], "angle_between_their_shortest_lattice_vectors_deg": 33.7, "wire_strain_percent": 0, "partner_principal_strains_percent": [1.5, 1.5], "wire_thickness_A": 15.0, "partner_thickness_A": 8.6, "wire_atoms_in_a_full_layer": 13, "wire_atoms_added_at_the_interface": 1, "wires_outer_layers": [{"atoms": 14, "spacing_from_the_partners_first_layer_A": 2.32}], "pairs_across_the_interface": {"Cu-N": {"shortest_A": 1.99, "within_2.44_A": {"pairs_per_nm2": 7.2, "mean_A": 2.01}}, "Cu-Ti": {"shortest_A": 2.67, "within_3.5_A": {"pairs_per_nm2": 45.7, "mean_A": 2.96}}}, "work_of_separation_J_m2": 1.44, "parted_face": "The faces keep the interface's own arrangement or number of atoms, so they aren't both perfect.", "work_of_adhesion_against_a_perfect_face_J_m2": 1.32, "work_of_parting_one_layer_within_the_wire_J_m2": 2.85, "found_by": "learned potentials' searches over translations and the number of the wire's atoms, with the lowest forms relaxed in r²SCAN. The orientation and termination were chosen, and the interface was kept sharp."}, "in_the_perfect_crystal": [{"form": "in place of Cu", "r²SCAN": {"site_without_the_guest": {"neighbours": "12 Cu at a mean 2.53 Å", "Voronoi_volume_A3": 11.4}, "guest_to_neighbours_A": {"Cu": [2.59, 2.59, 2.59, 2.59, 2.59, 2.59, 2.59, 2.59, 2.59, 2.59, 2.59, 2.59]}, "guest_Voronoi_volume_A3": 12.3, "largest_move_of_the_host_A": 0.06, "guest_Bader_charge_e": 1.17}}], "at_the_interface": [{"form": "in place of Cu, 0.9 Å from the plane", "such_places_per_nm2": 2.41, "r²SCAN": {"site_without_the_guest": {"neighbours": "1 N at a mean 2.05 Å, 9 Cu at a mean 2.69 Å and 4 Ti at a mean 2.98 Å", "Voronoi_volume_A3": 12.8}, "guest_to_neighbours_A": {"N": [2.04], "Cu": [2.53, 2.61, 2.62, 2.63, 2.69, 2.81, 2.86, 2.86, 2.97, 3.16]}, "guest_Voronoi_volume_A3": 13.5, "largest_move_of_the_host_A": 0.28, "guest_Bader_charge_e": 1.21, "segregation_energy_eV": -1.45}}, {"form": "in place of Cu, 0.8 Å from the plane", "such_places_per_nm2": 2.41, "r²SCAN": {"site_without_the_guest": {"neighbours": "1 N at a mean 2.00 Å and 7 Cu at a mean 2.61 Å", "Voronoi_volume_A3": 12.7}, "guest_to_neighbours_A": {"N": [2.02], "Cu": [2.5, 2.52, 2.56, 2.59, 2.68, 2.83, 2.92, 2.97]}, "guest_Voronoi_volume_A3": 13.5, "largest_move_of_the_host_A": 0.19, "guest_Bader_charge_e": 1.25, "segregation_energy_eV": -1.39}}, {"form": "in place of Cu, 1.3 Å from the plane", "such_places_per_nm2": 2.41, "r²SCAN": {"site_without_the_guest": {"neighbours": "8 Cu at a mean 2.52 Å, 1 N at a mean 2.57 Å and 3 Ti at a mean 3.12 Å", "Voronoi_volume_A3": 12.7}, "guest_off_that_site_A": 0.52, "guest_to_neighbours_A": {"N": [2.05], "Cu": [2.49, 2.52, 2.66, 2.7, 2.73, 2.77, 2.81, 2.94, 3.11], "Ti": [2.83, 3.05, 3.14, 3.38]}, "guest_Voronoi_volume_A3": 13.7, "largest_move_of_the_host_A": 0.39, "guest_Bader_charge_e": 1.18, "segregation_energy_eV": -1.19}}, {"form": "in place of Cu, 0.9 Å from the plane", "such_places_per_nm2": 2.41, "r²SCAN": {"site_without_the_guest": {"neighbours": "9 Cu at a mean 2.53 Å, 2 Ti at a mean 3.06 Å and 2 N at a mean 3.10 Å", "Voronoi_volume_A3": 12.6}, "guest_off_that_site_A": 0.85, "guest_to_neighbours_A": {"N": [2.06], "Cu": [2.44, 2.67, 2.67, 2.69, 2.69, 2.73, 2.83, 2.99, 2.99, 3.01], "Ti": [2.82, 2.97, 3.22, 3.33]}, "guest_Voronoi_volume_A3": 13.5, "largest_move_of_the_host_A": 0.67, "guest_Bader_charge_e": 1.2, "segregation_energy_eV": -1.11}}, {"form": "in place of Cu, 2.6 Å from the plane (the roomiest site)", "such_places_per_nm2": 2.41, "r²SCAN": {"site_without_the_guest": {"neighbours": "13 Cu at a mean 2.70 Å", "Voronoi_volume_A3": 13.3}, "guest_to_neighbours_A": {"Cu": [2.57, 2.6, 2.6, 2.67, 2.68, 2.7, 2.71, 2.72, 2.76, 2.78, 2.81, 2.9, 2.96, 3.08]}, "guest_Voronoi_volume_A3": 13.9, "largest_move_of_the_host_A": 0.16, "guest_Bader_charge_e": 1.27, "segregation_energy_eV": -1.08}}, {"form": "in place of Cu, 3.0 Å from the plane", "such_places_per_nm2": 2.41, "r²SCAN": {"site_without_the_guest": {"neighbours": "12 Cu at a mean 2.56 Å", "Voronoi_volume_A3": 12.0}, "guest_off_that_site_A": 0.58, "guest_to_neighbours_A": {"Cu": [2.57, 2.61, 2.62, 2.63, 2.68, 2.68, 2.69, 2.69, 2.74, 2.83, 2.85, 2.94, 2.96, 3.11]}, "guest_Voronoi_volume_A3": 13.9, "largest_move_of_the_host_A": 1.09, "guest_Bader_charge_e": 1.27, "segregation_energy_eV": -0.76}}, {"form": "in place of Cu, 3.1 Å from the plane (the tightest site)", "such_places_per_nm2": 2.41, "r²SCAN": {"site_without_the_guest": {"neighbours": "11 Cu at a mean 2.51 Å", "Voronoi_volume_A3": 11.5}, "guest_to_neighbours_A": {"Cu": [2.42, 2.59, 2.6, 2.62, 2.64, 2.64, 2.65, 2.66, 2.67, 2.68, 2.77, 2.97]}, "guest_Voronoi_volume_A3": 13.2, "largest_move_of_the_host_A": 0.45, "guest_Bader_charge_e": 1.21, "segregation_energy_eV": -0.35}}], "lowest_form": {"segregation_energy_eV": {"r²SCAN": -1.45, "PBEsol": -1.39, "RPBE": -1.42}, "agreement": "The methods agree on the sign. In r²SCAN, PBEsol and RPBE the interface binds the guest. They span 0.06 eV, or 4% of the largest."}, "cohesion": {"method": "The cell is parted between its two materials by 13 Å of vacuum, with a dipole correction, and relaxed. The change in the work of separation is the guest's energy on the faces less that in its lowest form at the interface (Rice and Wang's measure), so a positive one strengthens it and a negative one embrittles it. This is ideal brittle parting, with no plasticity, and it matters only as far as the guest gathers there. r²SCAN relaxed 5 of the potential's forms on the faces. The two materials stay joined at the cell's second interface.", "lab_check": "This sort missed its lab check, of the sign of a guest's effect on adhesion. With the guest in the lowest form that counted on either face, r²SCAN (in some cases r²SCAN+rVV10) had the right sign in 12 of 13 cases where it lowers a measured adhesion, and in 6 of 11 where it raises one (3 of 11 before we found values on oxides' faces unsound, and stopped counting them). With the guest kept on the wire's face those were 9 of 13 and 9 of 11. Most of the measurements are loose, and a bare face can be far more reactive than a real one.", "with_the_guest_on_the_face_of_the_wire": {"form": "in place of Cu, 1.4 Å beneath the outermost plane of the face of Cu, though open to the vacuum", "r²SCAN": {"site_without_the_guest": {"neighbours": "9 Cu at a mean 2.52 Å"}, "guest_to_neighbours_A": {"Cu": [2.51, 2.59, 2.59, 2.61, 2.62, 2.62, 2.65, 2.66, 2.66]}, "largest_move_of_the_host_A": 0.2, "guest_Bader_charge_e": 1.11, "change_in_work_function_eV": 0.04, "segregation_energy_eV": 0.34}, "change_in_work_of_separation_eV_per_guest": {"r²SCAN": 1.79, "PBEsol": 1.73, "RPBE": 1.92}, "at_this_coverage": {"r²SCAN": {"J_m2": 0.35, "percent_of_the_clean_work": 24.0}}, "agreement": "The methods agree on the sign. In r²SCAN, PBEsol and RPBE it raises the work of separation of the interface. They span 0.19 eV, or 10% of the largest."}, "with_the_guest_on_the_face_of_the_other_material": {"form": "added, 1.8 Å beyond the outermost plane of the face of TiN", "r²SCAN": {"guest_to_neighbours_A": {"N": [1.87]}, "largest_move_of_the_host_A": 0.12, "guest_Bader_charge_e": 0.16, "change_in_work_function_eV": -0.14, "segregation_energy_eV": 2.91}, "change_in_work_of_separation_eV_per_guest": {"r²SCAN": 4.36, "PBEsol": 4.61, "RPBE": 4.25}, "at_this_coverage": {"r²SCAN": {"J_m2": 0.84, "percent_of_the_clean_work": 58.4}}, "agreement": "The methods agree on the sign. In r²SCAN, PBEsol and RPBE it raises the work of this parting, which isn't the easiest. They span 0.36 eV, or 8% of the largest."}}, "structure": {"about": "The lowest form at the interface, relaxed in r²SCAN, in Å, from the guest outwards. The interface is normal to z.", "cell": [[-7.585, 5.057, 0.0], [-5.057, -7.585, 0.0], [3.792, -2.528, 23.66]], "atoms": "Ta 0.00 0.00 0.00; N -0.20 0.21 2.02; Cu -2.45 -0.10 -0.64; Cu 0.57 2.52 -0.39; Cu -0.69 1.15 -2.24; Cu 2.37 -1.12 0.23; Cu -0.77 -1.39 -2.17; Cu 0.62 -2.69 -0.49; Cu -1.71 -2.29 0.13; Cu 1.89 1.03 -1.89; Ti 0.23 -1.96 2.15; Cu -1.92 2.24 -0.33; Ti 1.93 0.80 2.12; Cu 1.83 -1.43 -2.14; Ti -2.39 -0.13 2.06; Ti -0.63 2.40 2.09; N 2.35 -1.47 2.17; N -1.90 -2.31 2.12; N 1.48 2.80 2.14; Cu 0.62 -0.15 -3.92; N -2.74 1.94 2.12; Cu 3.98 0.72 0.16; Ti -0.22 0.25 4.09; Cu 3.02 2.86 -0.49; Cu -3.19 1.22 -2.43; Cu -3.25 -1.40 -2.43; Cu -0.74 3.66 -2.16; Cu -1.90 -0.12 -4.05; Cu -0.68 -3.86 -2.26; N 0.62 -3.97 2.14; Cu 3.20 -3.23 -0.50; N 0.20 -1.85 4.20; N 1.88 0.68 4.16; N 3.98 1.09 2.13; Cu 0.57 2.35 -4.01; Cu 1.83 3.59 -2.41; N -2.32 -0.17 4.14; Cu -4.73 -0.55 0.12; N -0.64 2.35 4.14; Cu 0.59 -2.65 -3.99; Cu -1.28 4.70 0.07; Cu -4.00 -2.71 -0.61; Ti 2.70 -3.55 2.13; N -4.44 -0.59 2.10; Cu 1.84 -4.01 -2.26; Cu 3.12 -0.14 -3.88; Ti 2.31 -1.42 4.20; Cu 4.37 1.21 -2.18; Ti 4.43 -1.10 2.13; N -1.07 4.47 2.10; Ti -1.45 -4.38 2.12; Cu -1.94 2.47 -4.03; Ti -1.91 -2.27 4.19; Cu 0.53 -5.13 -0.45; Cu -1.94 -2.68 -4.07; Ti 1.47 2.79 4.22; Ti -3.99 -2.75 2.08; Cu -3.28 3.84 -1.70; Ti -2.75 1.92 4.21; Cu 3.12 2.34 -4.01; Ti 0.62 -3.96 4.25; Ti 3.99 1.08 4.20; Cu -0.66 1.12 -5.79; Cu -0.65 -1.40 -5.78; Cu -4.51 -0.14 -4.05; N 2.73 -3.55 4.18; Ti -4.43 -0.60 4.19; Cu 1.85 1.09 -5.76; N 4.42 -1.02 4.16; Ti -1.06 4.47 4.19; Cu 1.86 -1.39 -5.77; N -1.48 -4.38 4.18; Cu -5.72 -1.45 -2.06; N -0.23 0.25 6.30; Cu 0.50 4.89 -4.03; N -4.01 -2.69 4.14; Cu -4.49 2.46 -3.99; Ti 1.02 -6.04 2.15; Ti 0.20 -1.85 6.31; Ti 1.87 0.68 6.28; Cu 0.58 -5.22 -4.00; Cu -1.99 4.93 -3.91; Cu -3.21 1.15 -5.76; Ti -2.33 -0.16 6.28; Ti -0.65 2.36 6.28; Cu -3.21 -1.41 -5.78; N 2.30 -1.43 6.32; Cu -0.70 3.66 -5.80; N -1.91 -2.27 6.31; Cu -0.67 -3.95 -5.79; N 1.46 2.78 6.32; Cu 1.84 3.62 -5.77; Cu 4.37 1.10 -5.78; N 1.04 -6.07 4.18; N 0.62 -3.96 6.36; N 3.99 1.10 6.32; Cu -3.22 3.69 -5.77; Cu 0.60 -0.15 -7.57; Ti 2.72 -3.54 6.31; Ti 4.41 -1.02 6.28; Cu -1.93 -0.14 -7.54; Ti -1.48 -4.38 6.31; Ti -4.01 -2.70 6.28; Cu 0.60 2.38 -7.57; Cu 0.60 -2.67 -7.56; Cu -1.94 2.38 -7.56; Cu 3.11 -0.15 -7.57; Cu -5.74 1.14 -5.78; Cu -1.93 -2.68 -7.54; Cu -5.76 -1.41 -5.79; Ti -0.28 0.26 8.35; Cu 3.12 2.37 -7.55; N 4.83 -3.12 6.32; N 1.88 0.68 8.35; N 0.21 -1.83 8.44; N -0.65 2.36 8.31; N -2.33 -0.16 8.36; Cu -4.47 -0.14 -7.54; Ti 2.30 -1.38 8.36; Ti 1.04 -6.06 6.30; Ti -1.96 -2.26 8.35; Ti 1.45 2.75 8.35; Cu 0.59 4.90 -7.55; N 3.15 -5.65 6.31; Cu -4.46 2.40 -7.55; N 6.52 -0.59 6.31; Cu -1.95 4.91 -7.57; Ti 0.61 -3.96 8.39; Ti 3.98 1.05 8.36; Cu -0.66 1.11 -9.35; Cu -0.67 -1.41 -9.33; N 4.41 -1.01 8.35; N 2.74 -3.56 8.43; Cu 1.86 1.11 -9.35; N -1.52 -4.36 8.43; Cu 1.87 -1.42 -9.35; N -4.03 -2.69 8.36; Cu -3.21 1.10 -9.33; Cu -3.19 -1.42 -9.33; Cu -0.68 3.64 -9.35; Ti 4.83 -3.08 8.35; Cu -0.66 -3.96 -9.34; Cu 1.88 3.65 -9.33; Cu -6.99 -0.15 -7.56; N 1.01 -6.09 8.44; Cu -3.19 3.64 -9.35; Ti 3.18 -5.65 8.35; Ti 6.56 -0.59 8.35; Cu 0.52 -1.51 10.53; Cu 0.64 1.10 10.79; Cu -5.72 1.12 -9.34; Cu -1.92 1.08 10.80; Cu -5.71 -1.43 -9.33; Cu -1.95 -1.44 10.87; Cu 0.59 -0.18 -11.15; Cu -1.93 -0.13 -11.11; Cu 3.16 1.06 10.87; Cu 0.64 2.39 -11.11; Cu 3.13 -1.39 10.87; Cu 0.62 3.65 10.80; Cu -1.83 -4.04 10.53; Cu 0.58 -2.66 -11.11; Cu -1.96 2.35 -11.11; Cu -1.90 -2.68 -11.11; Cu 3.06 -3.87 10.53; Cu -3.20 6.17 -9.35; Cu 0.61 -3.96 10.98; Cu 3.11 2.39 -11.15; Cu -4.48 -0.16 -11.11; Cu 5.76 1.18 10.53; Cu 0.61 4.87 -11.11; Cu -4.43 2.35 -11.15; Cu 5.65 -1.42 10.79; Cu -1.91 4.92 -11.15; Cu -4.45 4.90 -11.13; Cu 3.18 -6.47 10.87; Cu -6.96 -0.19 -11.11"}, "run_times": ["relaxations with the learned potential PET-MAD, which propose the guest's sites, 3 runs (108 to 177 atoms): 130 to 394 s each on 16 vCPUs (AMD EPYC).", "r²SCAN relaxation, 4 runs (108 to 109 atoms): 95 to 275 s each on 8 vCPUs (AMD EPYC).", "r²SCAN single point, with a search for lower electronic states, in the DFT code, 2 runs (108 to 177 atoms): 36 to 73 s each on one H200.", "r²SCAN single point, with a search for lower electronic states, in the DFT code, 2 runs (108 to 177 atoms): 426 to 1,613 s each on 16 vCPUs (AMD EPYC).", "PBEsol stresses of the perfect crystal, for its lattice, in the DFT code (1 atoms): 4 s on 16 vCPUs (AMD EPYC).", "PBEsol single point, with a search for lower electronic states, in the DFT code, 2 runs (108 to 177 atoms): 577 to 1,100 s each on 16 vCPUs (Intel Xeon).", "PBEsol single point, with a search for lower electronic states, in the DFT code, 3 runs (108 to 177 atoms): 22 to 48 s each on one H200.", "RPBE stresses of the perfect crystal, for its lattice, in the DFT code (1 atoms): 5 s on 16 vCPUs (AMD EPYC).", "RPBE single point, with a search for lower electronic states, in the DFT code, 2 runs (108 to 177 atoms): 306 to 849 s each on 16 vCPUs (AMD EPYC, Intel Xeon).", "RPBE single point, with a search for lower electronic states, in the DFT code, 3 runs (108 to 178 atoms): 30 to 54 s each on one H100.", "r²SCAN relaxation, 8 runs (177 atoms): 422 to 1,135 s each on 16 vCPUs (AMD EPYC, AMD EPYC 9755, Intel Xeon).", "r²SCAN relaxation, in which at least one calculation stopped for want of memory, 3 runs: 632 to 1,075 s each on 16 vCPUs (AMD EPYC, Intel Xeon).", "r²SCAN relaxation, 7 runs (177 to 178 atoms): 415 to 2,016 s each on 32 vCPUs (AMD EPYC, Intel Xeon).", "r²SCAN single point, with a search for lower electronic states, in the DFT code, 7 runs (177 atoms): 512 to 904 s each on 32 vCPUs (AMD EPYC, Intel Xeon).", "RPBE single point, with a search for lower electronic states, in the DFT code, 2 runs (177 atoms): 39 to 46 s each on one H200.", "r²SCAN relaxation (177 atoms): 19 s on one H200.", "r²SCAN relaxation, 2 runs (177 to 178 atoms): 19 to 35 s each on one H100.", "r²SCAN single point, with a search for lower electronic states, in the DFT code, 2 runs (177 to 178 atoms): 71 to 112 s each on one H100.", "PBEsol single point, with a search for lower electronic states, in the DFT code, 2 runs (177 to 178 atoms): 48 to 56 s each on one H100."]}